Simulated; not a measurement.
{"formula": "Sr2SnS4", "space_group": "Ama2", "property": "surface energy and band edges", "of": {"face": "(1 0 0)", "termination": "half a plane of Sr, with S at 0.55 Å beneath it as cut"}, "method": {"name": "r²SCAN+rVV10 on a slab, with HSE06 for the band edges that are marked so", "program": "dft", "known_error": "In our tests on ten faces, ionisation energies were on average 0.4 eV off in HSE06 and 0.8 in r²SCAN, and up to 1.1 and 1.7 too low (MgO), and seven faces' affinities 0.3 and 0.4 eV off on average, and up to 0.9 and 1.2; the surface energy is untested."}, "notes": ["The band edges are the crystal's own, and leave out the face's states in the gap.", "The cut leaves half of one plane on each side, and a face that ends in a whole plane can have very different values.", "The cut breaks 16.0 Sr–S (2.93 to 3.41 Å) bonds per nm², for the two new faces together.", "The slab is bare and stoichiometric. A learned potential (PET-OMat) chose its cut and starting positions, from which r²SCAN+rVV10 relaxed it, with its middle held. A reconstruction may have been missed.", "The values leave out spin–orbit coupling.", "The remaining notes are on the crystal's structure and ground state.", "The gap in r²SCAN+rVV10 is typically 20 to 30% too narrow, by our tests."], "structure": {"cell": {"a": 9.981, "b": 10.312, "c": 7.269}, "sites": [["Sr", "4a", 0, 0, 0], ["Sr", "4b", 0.25, 0.1912, 0.4607], ["Sn", "4b", 0.25, 0.2773, 0.9725], ["S", "4b", 0.25, 0.0701, 0.8145], ["S", "4b", 0.25, 0.4396, 0.7378], ["S", "8c", 0.0546, 0.2742, 0.1646]], "relaxed_in": "r²SCAN+rVV10", "starting_structure": "a measured one from the Crystallography Open Database", "slab": {"atoms": 84, "thickness_A": 29.9, "surface_cell": {"a": 7.27, "b": 10.31, "gamma": 90.0}}}, "values": {"surface_energy_J_per_m2": 0.59, "ionisation_energy_eV": 5.26, "electron_affinity_eV": 2.23, "ionisation_energy_hse06_eV": 5.62, "electron_affinity_hse06_eV": 2.01, "gap_at_face_eV": 2.72, "filled_surface_states_above_valence_top_eV": 0.31, "tensile_surface_stress_averaged_over_directions_N_per_m": 0.0, "outer_atoms_move_out_from_slab_middle_A": {"Sr": -0.37}}, "ground_state": {"method": "r²SCAN+rVV10", "program": "dft", "energy_above_hull_meV_per_atom": 20, "magnetic_order": "none"}, "run_times": {"this_property": ["The learned potential PET-OMat, first guess at the structure, which DFT may not use (14 atoms): 9 s on 4 vCPUs (Intel Xeon).", "The learned potential PET-OMat, screening and relaxations of candidate slabs, 3 runs (at most 128 atoms): from 42 s (1 face) to 4.9 min (12 faces) on 16 vCPUs (AMD EPYC), summing to 6.5 min.", "r²SCAN+rVV10 relaxation in a fixed cell, 7 runs (6 k-points, cell with vacuum): from 27 s (28 atoms, 5 steps) to 1.7 min (84 atoms, 6 steps) on 16 vCPUs (AMD EPYC), summing to 6.0 min.", "r²SCAN+rVV10 single point, 8 runs (cell with vacuum): from 24 s (28 atoms, 9 k-points) to 62 s (84 atoms, 6 k-points) on 16 vCPUs (AMD EPYC), summing to 4.3 min.", "r²SCAN+rVV10 single point, 5 runs: from 24 s (14 atoms, 45 k-points) to 41 s (28 atoms, 18 k-points) on 4 vCPUs (AMD EPYC), summing to 2.6 min.", "r²SCAN+rVV10 single point with band energies, 3 runs (cell with vacuum): from 70 s (42 atoms, 9 k-points, bands at 17 k-points) to 2.7 min (84 atoms, 6 k-points, bands at 14 k-points) on 16 vCPUs (AMD EPYC), summing to 5.8 min.", "r²SCAN+rVV10 single point with band energies, 2 runs (14 atoms, bands at 1 k-point): 14 s (18 k-points) and 15 s (24 k-points) on 4 vCPUs (AMD EPYC).", "HSE06 single point with band energies (14 atoms, 18 k-points, bands at 2 k-points): 24 s on 16 vCPUs (AMD EPYC).", "HSE06 single point, 3 runs (cell with vacuum): from 4.4 min (28 atoms, 4 k-points) to 26 min (56 atoms, 4 k-points) on 16 vCPUs (AMD EPYC), summing to 47 min.", "Together these used 19 vCPU-hours.", "These runs were for 4 cuts of its faces together."]}}